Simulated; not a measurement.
{"formula": "La3Ir2Ga3", "space_group": "C2/m", "property": "electric field gradients and quadrupole couplings", "method": {"name": "r²SCAN", "program": "dft", "known_error": "These runs use's own PAW data, which differ from the ground state's."}, "notes": ["The gradients are for atoms at rest. Vzz is the tensor's principal value of largest size. A coupling is the size of eQVzz/h, for the isotope's tabulated quadrupole moment Q (Stone, IAEA, INDC(NDS)-0833, 2021). A site's number counts its element's sites in the structure's order.", "Spin–orbit coupling is left out, which can move the gradients at and beside Ir. In our tests it moved some heavy elements' by next to nothing, and Bi's in Bi₂Se₃ by over half."], "caution": "Some of these results are doubtful; see the notes after them.", "structure": {"cell": {"a": 16.337, "b": 4.509, "c": 5.317, "beta": 101.31}, "sites": [["La", "2a", 0, 0, 0], ["La", "4i", 0.1607, 0, 0.5727], ["Ir", "4i", 0.209, 0, 0.0969], ["Ga", "2d", 0, 0.5, 0.5], ["Ga", "4i", 0.3563, 0, 0.9411]], "relaxed_in": "r²SCAN", "starting_structure": "a calculated one from the Alexandria database"}, "values": {"sites": {"La1": {"Vzz_1e21_V_per_m2": 13.9, "asymmetry": 0.58, "isotope": "139La", "quadrupole_coupling_size_MHz": 69.5, "highest_NQR_line_MHz": 14.4}, "La2": {"Vzz_1e21_V_per_m2": 4.69, "asymmetry": 0.43, "isotope": "139La", "quadrupole_coupling_size_MHz": 23.3, "highest_NQR_line_MHz": 4.91}, "Ir": {"Vzz_1e21_V_per_m2": 51.9, "asymmetry": 0.46, "Vzz_axis": "towards a neighbouring La", "isotope": "191Ir", "quadrupole_coupling_size_MHz": 1025, "highest_NQR_line_MHz": 530}, "Ga1": {"Vzz_1e21_V_per_m2": -6.3, "asymmetry": 0.18, "isotope": "69Ga", "quadrupole_coupling_size_MHz": 26.1, "highest_NQR_line_MHz": 13.1}, "Ga2": {"Vzz_1e21_V_per_m2": -13.0, "asymmetry": 0.75, "isotope": "69Ga", "quadrupole_coupling_size_MHz": 53.7, "highest_NQR_line_MHz": 29.3}}}, "ground_state": {"method": "r²SCAN", "program": "dft", "energy_above_hull_meV_per_atom": 73, "magnetic_order": "none"}, "notes_on_the_results": {"notes": ["By Löwdin's projections in the DFT code, Ir's d orbitals hold 8.06 electrons, and dxy + dx²−y² − (dxz + dyz)/2 − dz² is −0.05, with z along the axis of Vzz. These counts move charge from anions to cations, so they compare only between sites with like neighbours, and to about 0.03 electron. A positive imbalance makes Vzz more positive, but uneven p orbitals, which aren't counted, often outweigh it.", "The gradient at Ir is less sure than the known error says.", "At La1, La2, Ga1 and Ga2, a coarser mesh of k-points may change the gradient by up to a quarter, or by 0.04 × 10²¹ V/m² where it is small.", "The remaining notes are on the crystal's structure and ground state.", "Another structure of this formula, one from Alexandria in space group Cmcm, lies 38 meV per atom below the crystal."]}, "run_times": {"this_property": ["r²SCAN single point with electric field gradients (8 atoms, 2,304 k-points): 32 s on 16 vCPUs (Intel Xeon).", "r²SCAN single point with electric field gradients on a coarser k-mesh as a check (8 atoms, 972 k-points): 2.4 min on 4 vCPUs (Intel Xeon).", "r²SCAN single point (8 atoms, 540 k-points): 17 s on 16 vCPUs (Intel Xeon).", "Together these used 23 vCPU-minutes."]}}